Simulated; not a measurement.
{"material": "amorphous C₄₂Si₂₅N₁₇H₁₆ at 2.032 g/cm³", "family": "covalent amorphous films", "design": {"base": "C", "second": "H", "second_percent": 16, "third": "Si", "third_percent": 25, "fourth": "N", "fourth_percent": 17, "packing": 73}, "nominal_atomic_percent": {"C": 42.0, "H": 16.0, "N": 17.0, "Si": 25.0}, "method": "One cell of this glass, which learned potentials quenched from the melt and DFT then relaxed. One cell's values scatter about the glass's. Springs hindered gas molecules from forming while it was hot, and where there is Si they also hinder any O from bonding to C or H. The density is an input. So fast a quench leaves far more dangling bonds than a real film has, and the composition may really crystallise or unmix. VASP then calculated the cells in r²SCAN+rVV10 at one k-point, without spin. A cell counts as relaxed if no force is over 0.15 eV/Å. A learned potential proposes how the ions follow a strain or a field, and directions in which it slides are pinned. That can leave one cell's modulus a fifth too high. The moduli are Voigt's averages, an upper bound. Neighbours are counted within 0.4 Å of the sum of their covalent radii but not across four-membered rings, and their means are over the atoms other than hydrogen. The mean bond length averages each kind of bond's median, and leaves out bonds to hydrogen. The formation energy is from the elements' crystals and molecules, whose runs had their own cutoff and k-meshes, with no correction. The electrons' responses are plain r²SCAN's. The spectrum is of independent electrons on a finer mesh, with the empty bands raised by HSE06's shift. The index is at 633 nm, from ε∞ in a finite field, with that spectrum's dispersion. A defect's absorption can pull a cell's index below √ε∞.", "check_against_measurements": {"summary": "Against measurements on deposited films, at their measured densities, this method's mean error, and its root-mean-square error in a change, were: Young's modulus 15% high and 31% (9 cases, and 4 with no value); index 31% high and 76% (10 cases, and 7 with no value); dielectric constant κ 4% low and 23% (13 cases, and 1 with no value). Over amorphous materials of all sorts, they were 1% high and 2% for 50 bond lengths, and 1% high and 13% for 53 coordination numbers. The index did no better than predicting no change. No formation energy or thermal conductivity was compared.", "properties": {"Young's modulus": {"bar": "missed, with an error in a change of 31%, against a bar of 22% and 143% for predicting no change", "least_change_taken_as_resolved": "37%"}, "dielectric constant κ": {"bar": "missed, with an error in a change of 23%, against a bar of 15% and 40% for predicting no change", "least_change_taken_as_resolved": "27%"}, "mean bond length": {"bar": "missed, with an error in a change of 2.7% among films, against a bar of 2% and 22% for predicting no change", "least_change_taken_as_resolved": "4%"}, "mean coordination number": {"bar": "missed, with an error in a change of 13% (15% among films), against a bar of 10% and 69% for predicting no change", "least_change_taken_as_resolved": "17%"}}, "failed": {"refractive index": "an error in a change of 76%, against a bar of 3.5% and 18% for predicting no change"}}, "atoms_in_the_cell": {"C": 48, "H": 18, "N": 20, "Si": 28}, "density_g_per_cm3": 2.032, "youngs_modulus_gpa": 115.662, "mean_coordination": 3.354, "mean_bond_length_angstrom": 1.714, "formation_energy_ev_per_atom": -0.034, "pressure_gpa": -3.273, "bulk_modulus_gpa": 78.048, "shear_modulus_gpa": 46.154, "failures": [], "structure_from_the_learned_potential": {"cubic_cell_side_angstrom": 11.073, "positions_angstrom": {"C": [[11.011, 9.474, 2.299], [9.858, 9.436, 3.099], [7.766, 7.744, 3.783], [2.525, 10.058, 5.106], [4.129, 4.341, 6.424], [0.432, 1.351, 10.417], [0.789, 4.953, 8.3], [6.322, 3.973, 9.298], [2.656, 5.038, 9.973], [9.582, 1.992, 8.975], [5.2, 0.912, 0.631], [1.235, 9.749, 2.81], [2.489, 0.577, 0.686], [9.912, 2.683, 1.584], [5.212, 7.367, 2.29], [2.773, 4.247, 5.757], [8.652, 6.556, 0.479], [10.356, 4.579, 6.357], [3.608, 5.035, 10.913], [3.756, 1.04, 0.529], [0.451, 5.131, 6.974], [0.203, 9.549, 5.005], [4.665, 2.051, 0.122], [7.679, 3.379, 9.743], [2.866, 3.871, 4.326], [2.634, 0.221, 5.625], [3.521, 0.859, 6.669], [10.015, 9.314, 4.491], [10.134, 1.246, 7.912], [3.683, 6.203, 0.718], [1.328, 9.868, 4.218], [8.286, 3.47, 11.018], [7.708, 4.192, 1.157], [4.157, 3.709, 3.844], [8.339, 2.622, 8.781], [9.524, 2.749, 0.215], [1.249, 1.383, 0.518], [6.172, 4.406, 1.097], [0.902, 0.605, 9.309], [4.531, 5.262, 7.336], [5.146, 8.536, 5.245], [8.18, 5.661, 1.373], [4.836, 1.284, 6.003], [8.974, 8.024, 0.745], [4.462, 6.259, 1.909], [2.03, 5.388, 8.864], [10.237, 2.064, 10.244], [0.239, 0.55, 8.099]], "H": [[9.346, 9.5, 8.805], [8.434, 0.375, 10.453], [6.119, 5.446, 0.729], [5.94, 3.215, 8.594], [3.009, 7.747, 4.021], [1.951, 0.962, 5.206], [9.606, 1.211, 6.967], [8.84, 6.214, 10.535], [7.88, 2.49, 7.809], [0.658, 11.041, 7.29], [9.044, 5.556, 8.52], [2.082, 3.607, 6.318], [2.964, 1.698, 7.091], [1.281, 6.39, 1.266], [0.378, 9.403, 6.063], [5.044, 0.966, 8.929], [1.821, 0.052, 9.446], [0.15, 4.34, 8.93]], "N": [[9.662, 5.575, 3.662], [6.584, 7.084, 8.256], [1.105, 6.472, 4.372], [1.493, 8.614, 0.163], [7.958, 10.797, 11.065], [7.38, 1.468, 2.369], [6.726, 9.722, 1.956], [6.642, 5.158, 3.804], [6.246, 8.548, 10.616], [7.432, 4.87, 6.627], [8.581, 8.875, 9.043], [5.361, 9.538, 7.996], [9.021, 7.205, 6.634], [3.839, 7.598, 9.304], [5.769, 0.348, 6.308], [3.857, 9.134, 0.752], [2.661, 7.247, 6.549], [0.336, 6.623, 1.568], [8.565, 3.275, 4.314], [7.663, 9.226, 6.425]], "Si": [[2.332, 9.846, 1.199], [3.353, 8.356, 5.297], [7.933, 9.109, 10.613], [7.953, 8.051, 7.695], [8.072, 6.026, 3.178], [6.948, 0.291, 1.316], [10.082, 4.14, 4.612], [5.503, 8.761, 1.125], [10.999, 8.188, 0.953], [7.166, 4.037, 5.095], [9.007, 5.517, 7.04], [4.793, 0.05, 7.82], [1.688, 5.982, 5.813], [0.19, 5.932, 3.127], [8.655, 8.324, 5.32], [0.516, 2.22, 1.941], [5.475, 8.185, 9.104], [5.134, 3.831, 10.794], [8.253, 8.823, 2.348], [3.3, 6.549, 8.001], [5.121, 3.08, 5.348], [3.094, 7.818, 10.942], [6.032, 9.606, 6.338], [5.271, 4.727, 2.735], [5.946, 7.772, 3.901], [6.297, 5.371, 7.886], [8.324, 2.816, 2.545], [1.147, 3.765, 3.462]]}}, "structure_relaxed_by_dft": {"cubic_cell_side_angstrom": 11.073, "positions_angstrom": {"C": [[11.029, 9.511, 2.286], [9.869, 9.454, 3.085], [7.75, 7.741, 3.786], [2.515, 10.1, 5.126], [4.126, 4.33, 6.431], [0.395, 1.3, 10.383], [0.758, 4.997, 8.358], [6.317, 3.95, 9.284], [2.674, 5.028, 9.98], [9.532, 1.904, 8.962], [5.209, 0.911, 0.668], [1.252, 9.779, 2.804], [2.489, 0.57, 0.626], [9.958, 2.715, 1.535], [5.168, 7.375, 2.348], [2.757, 4.268, 5.742], [8.676, 6.548, 0.456], [10.395, 4.627, 6.351], [3.626, 5.016, 10.922], [3.777, 1.046, 0.532], [0.454, 5.16, 7.023], [0.22, 9.531, 4.996], [4.684, 2.065, 0.143], [7.65, 3.332, 9.72], [2.888, 3.888, 4.3], [2.636, 0.272, 5.643], [3.479, 0.875, 6.75], [10.026, 9.312, 4.477], [10.045, 1.109, 7.914], [3.678, 6.187, 0.739], [1.335, 9.902, 4.219], [8.292, 3.458, 10.991], [7.739, 4.203, 1.107], [4.184, 3.685, 3.811], [8.286, 2.54, 8.771], [9.526, 2.739, 0.172], [1.282, 1.43, 0.441], [6.212, 4.426, 1.081], [0.843, 0.517, 9.297], [4.536, 5.247, 7.346], [5.134, 8.621, 5.254], [8.231, 5.653, 1.362], [4.79, 1.302, 6.044], [8.987, 8.016, 0.733], [4.447, 6.258, 1.934], [2.02, 5.433, 8.901], [10.211, 2.014, 10.211], [0.159, 0.423, 8.091]], "H": [[9.263, 9.59, 8.773], [8.434, 0.361, 10.446], [6.129, 5.478, 0.755], [5.907, 3.218, 8.56], [3.011, 7.778, 4.03], [1.995, 1.038, 5.196], [9.49, 1.04, 6.981], [8.859, 6.219, 10.5], [7.816, 2.407, 7.8], [0.573, 10.901, 7.286], [9.036, 5.545, 8.518], [2.061, 3.625, 6.295], [2.917, 1.698, 7.207], [1.274, 6.399, 1.273], [0.4, 9.315, 6.046], [5.077, 0.992, 8.953], [1.786, 11.066, 9.422], [0.137, 4.353, 8.985]], "N": [[9.681, 5.583, 3.69], [6.585, 7.084, 8.238], [1.042, 6.585, 4.453], [1.504, 8.609, 0.153], [7.936, 10.787, 11.048], [7.427, 1.448, 2.36], [6.734, 9.717, 1.967], [6.693, 5.1, 3.787], [6.266, 8.505, 10.645], [7.451, 4.842, 6.622], [8.568, 8.893, 9.036], [5.396, 9.553, 8.036], [9.017, 7.213, 6.614], [3.863, 7.594, 9.324], [5.705, 0.364, 6.295], [3.871, 9.126, 0.753], [2.68, 7.281, 6.569], [0.346, 6.666, 1.606], [8.616, 3.238, 4.315], [7.683, 9.258, 6.432]], "Si": [[2.332, 9.866, 1.176], [3.342, 8.389, 5.32], [7.948, 9.094, 10.623], [7.958, 8.062, 7.691], [8.091, 6.025, 3.173], [6.943, 0.283, 1.309], [10.122, 4.126, 4.579], [5.513, 8.756, 1.137], [11.0, 8.218, 0.946], [7.196, 3.999, 5.084], [8.997, 5.54, 7.032], [4.754, 0.04, 7.876], [1.697, 6.01, 5.823], [0.223, 5.992, 3.167], [8.662, 8.34, 5.306], [0.626, 2.406, 1.806], [5.496, 8.173, 9.128], [5.139, 3.83, 10.8], [8.268, 8.818, 2.346], [3.302, 6.548, 8.019], [5.112, 3.1, 5.349], [3.087, 7.807, 10.946], [6.053, 9.633, 6.375], [5.31, 4.693, 2.72], [5.94, 7.827, 3.925], [6.303, 5.352, 7.89], [8.37, 2.786, 2.548], [1.203, 3.845, 3.423]]}}, "run_times": ["melt and quenches on learned NEPs in LAMMPS, and an anneal on PET-MAD-S 1.6, 6 runs (111 to 115 atoms): 4,076 to 6,264 s each on 4 vCPUs (AMD EPYC).", "r²SCAN+rVV10 relaxation in VASP, 5 runs (111 to 115 atoms): 463 to 4,294 s each on 16 vCPUs (AMD EPYC, Intel Xeon).", "r²SCAN response to a field in VASP (115 atoms): 2,177 s on 16 vCPUs (AMD EPYC).", "r²SCAN response to a field in VASP (again, by damped steps, as the Born charges had missed their sum rule) (115 atoms): 7,259 s on 16 vCPUs (AMD EPYC).", "r²SCAN+rVV10 force constants in VASP (115 atoms): 1,014 s on 16 vCPUs (AMD EPYC).", "r²SCAN+rVV10 elastic constants in VASP, 5 runs (111 to 115 atoms): 830 to 2,293 s each on 16 vCPUs (AMD EPYC, Intel Xeon).", "HSE06 levels in VASP, 3 runs (111 to 115 atoms): 82 to 1,108 s each on 16 vCPUs (AMD EPYC, Intel Xeon).", "r²SCAN optical spectrum in VASP, 3 runs (111 to 115 atoms): 436 to 641 s each on 16 vCPUs (AMD EPYC).", "r²SCAN response to a field in VASP, with no result, 2 runs: 90 to 114 s each on 16 vCPUs (AMD EPYC)."]}